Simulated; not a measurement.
{"formula": "Y3IrIn5", "space_group": "P-62m", "property": "Mössbauer parameters", "of": {"nucleus": "193Ir"}, "method": {"name": "r²SCAN", "program": "dft", "known_error": "These runs use's own PAW data, which differ from the ground state's."}, "notes": ["Spin–orbit coupling is left out, which can move the gradients at and beside Ir and In. In our tests it moved some heavy elements' by next to nothing, and Bi's in Bi₂Se₃ by over half."], "values": {"sites": {"Ir": {"isomer_shift_mm_per_s": 0.22, "quadrupole_splitting_mm_per_s": -0.08, "Vzz_1e21_V_per_m2": -0.5, "asymmetry": 0, "Vzz_axis": "along c"}}}, "structure": {"cell": {"a": 7.457, "c": 4.491}, "sites": [["Y", "3f", 0.391, 0, 0], ["Ir", "1a", 0, 0, 0], ["In", "2d", "1/3", "2/3", 0.5], ["In", "3g", 0.7627, 0, 0.5]], "relaxed_in": "r²SCAN", "starting_structure": "a calculated one from the Alexandria database"}, "ground_state": {"method": "r²SCAN", "program": "dft", "energy_above_hull_meV_per_atom": 0, "magnetic_order": "none"}, "notes_on_the_results": {"notes": ["The parameters are for atoms at rest. Velocities are for the γ ray of 73 keV. The splitting has the sign of eQVzz, for the ground level's tabulated quadrupole moment Q of +751 mb (Stone, IAEA, INDC(NDS)-0833, 2021).", "At Ir, a coarser mesh of k-points changes the quadrupole splitting by 0.02 mm/s.", "By Löwdin's projections in the DFT code, Ir's d orbitals hold 8.14 electrons, and dxy + dx²−y² − (dxz + dyz)/2 − dz² is +0.11, with z along the axis of Vzz. These counts move charge from anions to cations, so they compare only between sites with like neighbours, and to about 0.03 electron. A positive imbalance makes Vzz more positive, but uneven p orbitals, which aren't counted, often outweigh it.", "The isomer shift is against Ir metal, from the density at the nucleus by a straight line that is fitted to the measured shifts of 7 sites. So few sites make the known error itself unsure, and five of them are complex ions, which we calculated in salts of our own choice."]}, "run_times": {"this_property": ["r²SCAN single point with electric field gradients (9 atoms, 2,178 k-points): 66 s on 4 vCPUs (Intel Xeon).", "r²SCAN single point with electric field gradients on a coarser k-mesh as a check (9 atoms, 1,134 k-points): 64 s on 4 vCPUs (Intel Xeon).", "r²SCAN single point (9 atoms, 539 k-points): 26 s on 4 vCPUs (Intel Xeon).", "Together these used 10 vCPU-minutes."]}}